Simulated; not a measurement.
{"formula": "C3H9F6N3O2V2", "space_group": "P222_1", "property": "Bader charges", "method": {"name": "r²SCAN+U+rVV10 (U = 1 eV on V), with Bader's analysis of the density", "program": "our DFT code", "known_error": "In our tests on over 100 crystals, our DFT code's and VASP's mean charges of an element differed by 0.01 e in the median, and by about 0.3 e at most, in perchlorates, where our DFT code's match a calculation with all the electrons."}, "notes": ["Sites are numbered by element in the order of the structure's list, and are given only where an element's atoms differ by 0.05 e or more.", "A Bader charge is not an oxidation state: in a salt it's usually smaller, and in an alloy it also counts how the atoms share the space.", "Our own script averages the atoms' charges, and gives any maximum of the density on a bond between two like atoms of a non-metal or metalloid to those atoms.", "The remaining notes are on the crystal's structure and ground state.", "r²SCAN+U+rVV10 can choose the wrong magnetic order, or give one to a crystal that really has none.", "A U can give moments to a compound with one d electron that really has none, as it does the metal SrVO₃, and VO₂, whose ions really pair."], "values": {"mean_charges_e": {"V": 2.22, "C": 0.64, "O": -0.84, "N": -1.29, "H": 0.41, "F": -0.75}, "charges_of_unlike_sites_e": {"C1": 1.12, "C2": 0.41, "N1": -1.16, "N2": -1.36, "H1": 0.2, "H2": 0.51, "H3": 0.18, "H4": 0.51, "H5": 0.55}, "mean_basin_volumes_Å3": {"V": 7.3, "C": 10.2, "O": 19.2, "N": 13.7, "H": 3.5, "F": 14.1}}, "structure": {"cell": {"a": 3.84, "b": 6.513, "c": 19.643}, "sites": [["V", "4e", 0.4289, 0.4347, 0.0821], ["C", "2c", 0, 0.1993, 0.25], ["C", "4e", 0.1011, 0.1239, 0.7216], ["O", "4e", 0.4337, 0.4825, 0.8417], ["N", "2a", 0.939, 0, 0], ["N", "4e", 0.1598, 0.0782, 0.2948], ["H", "2c", 0, 0.3645, 0.25], ["H", "4e", 0.096, 0.0424, 0.04], ["H", "4e", 0.2133, 0.2481, 0.6927], ["H", "4e", 0.2162, 0.1218, 0.5132], ["H", "4e", 0.3097, 0.1242, 0.3353], ["F", "4e", 0.0701, 0.4121, 0.4331], ["F", "4e", 0.4286, 0.144, 0.096], ["F", "4e", 0.435, 0.3219, 0.9744]], "relaxed_in": "r²SCAN+U+rVV10 (U = 1 eV on V)", "starting_structure": "a measured one from the Crystallography Open Database"}, "ground_state": {"method": "r²SCAN+U+rVV10", "program": "our DFT code", "energy_above_hull_meV_per_atom": 105, "magnetic_order": "antiferromagnetic"}, "notes_on_the_results": {"notes": ["The basins leave out 2% of the cell, where the density is under 0.001 electrons per bohr³."]}, "run_times": {"this_property": ["Our DFT code, r²SCAN+U+rVV10 single point with Bader charges (100 atoms, 42 k-points, spin-polarised): 5.2 min on 16 vCPUs (AMD EPYC)."]}}